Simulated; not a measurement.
{"formula": "BaCa2MgSi2O8", "space_group": "P-3", "property": "spin–orbit splittings at the band edges", "method": {"name": "r²SCAN with spin–orbit coupling", "program": "dft", "known_error": "In our tests on 11 semiconductors with no atom heavier than tellurium, r²SCAN's split-off energies were typically 5% under the measured ones (in Carrier and Wei, arXiv:cond-mat/0403409), while its gaps are usually too narrow, and its spin splittings have had only one test against measurement (Sakano et al., arXiv:1205.3005)."}, "notes": ["The bands, and so the gap, were made self-consistent with spin–orbit coupling, with no atom moved.", "The crystal has an inversion, which with time reversal keeps every level twofold, so no band's spins are split.", "Coordinates of k are in the reciprocal axes of the conventional cell.", "The remaining notes are on the crystal's structure and ground state.", "The gap in r²SCAN is typically 20 to 30% too narrow, by our tests."], "caution": "The crystal's structure or ground state is in some doubt; see the notes after the results.", "structure": {"cell": {"a": 5.426, "c": 6.8}, "sites": [["Ba", "1a", 0, 0, 0], ["Ca", "2d", "1/3", "2/3", 0.3407], ["Mg", "1b", 0, 0, 0.5], ["Si", "2d", "1/3", "2/3", 0.7727], ["O", "2d", "1/3", "2/3", 0.0084], ["O", "6g", 0.1163, 0.3544, 0.6752]], "relaxed_in": "r²SCAN", "starting_structure": "a measured one from the Crystallography Open Database"}, "values": {"r²SCAN_gap_without_the_coupling_eV": 6.01, "r²SCAN_gap_with_the_coupling_eV": 6.01, "valence_top_at": "near k = (0.33, 0.33, 0.04)", "conduction_bottom_at": "Γ", "valence_spin_splitting_meV": 0, "valence_spin_splitting_coefficient_α_eV_Å": 0, "conduction_spin_splitting_meV": 0, "conduction_spin_splitting_coefficient_α_eV_Å": 0}, "ground_state": {"method": "r²SCAN", "program": "dft", "energy_above_hull_meV_per_atom": 0, "magnetic_order": "none"}, "notes_on_the_results": {"notes": ["Without the coupling, neither edge is a threefold level that lies clear of the other bands, so no split-off energy is given.", "The remaining notes are on the crystal's structure and ground state.", "Learned potentials relaxed some other structures of this formula and put them higher, and DFT didn't calculate them, so one may still be lower."]}, "run_times": {"this_property": ["r²SCAN+SOC single point with band energies (14 atoms, 72 k-points, with a search for the band edges): 60 s on 16 vCPUs (AMD EPYC)."]}}